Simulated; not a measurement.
{"formula": "BaIr2Si2", "space_group": "I4/mmm", "property": "plasma frequency and Fermi velocity", "method": {"name": "r²SCAN", "program": "The DFT code and BoltzTraP2 26.3.1", "known_error": "In our tests on 28 metals, its plasma frequencies missed the measured ones by 13% in the median and were mostly too high, most of all in the magnets Fe and FeSn, at 1.7 and 2.6 times the measured."}, "notes": ["BoltzTraP2 interpolated the bands from 525 irreducible k-points. The sums over the Fermi surface are at 300 K, without spin–orbit coupling. The plasma frequency is Drude's, unscreened. All electrons are taken to have one mean free path λ, which isn't calculated. Correlations that make electrons heavier are left out."], "caution": "The crystal's structure or ground state is in some doubt; see the notes after the results.", "structure": {"cell": {"a": 4.119, "c": 12.096}, "sites": [["Ba", "2a", 0, 0, 0], ["Ir", "4d", 0, 0.5, 0.25], ["Si", "4e", 0, 0, 0.3471]], "relaxed_in": "r²SCAN", "starting_structure": "a calculated one from the Open Quantum Materials Database"}, "values": {"plasma_frequency_eV": 3.37, "rms_fermi_velocity_1e5_m_per_s": 6.63, "resistivity_times_mean_free_path_1e-16_ohm_m2": 29.6, "lowest_plasma_frequency_eV": 2.88, "highest_plasma_frequency_eV": 4.18, "resistivity_times_mean_free_path_along_best_axis_1e-16_ohm_m2": 22.1, "resistivity_times_mean_free_path_along_worst_axis_1e-16_ohm_m2": 35.6}, "ground_state": {"method": "r²SCAN", "program": "dft", "energy_above_hull_meV_per_atom": 57, "magnetic_order": "none"}, "notes_on_the_results": {"notes": ["The plasma frequency is 2.88 eV in the ab plane and 4.18 along c, with a root mean square of 3.37. On their own k-mesh, these sums have 0.20 states per eV and atom at the Fermi level.", "The resistivity times λ is 35.6 × 10⁻¹⁶ Ω m² in the ab plane and 22.1 along c, with a harmonic mean of 29.6.", "The remaining notes are on the crystal's structure and ground state.", "The crystal lies 57 meV per atom above another structure of this formula, one from the Materials Project in space group P2_1/c."]}, "run_times": {"this_property": ["r²SCAN single point with band energies, 4 runs (5 atoms, 512 k-points): from 13 s (bands at 87 k-points) to 30 s (bands at 320 k-points) on 4 vCPUs (Intel Xeon), summing to 90 s.", "r²SCAN single point with band energies (5 atoms, 512 k-points, bands at 525 k-points): 10 s on 16 vCPUs (Intel Xeon).", "BoltzTraP2, band interpolation and Boltzmann transport, 3 runs (5 atoms, 5 bands): from 6 s (525 irreducible k-points) to 7 s (187 irreducible k-points) on 4 vCPUs (AMD EPYC), summing to 20 s.", "Together these used 10 vCPU-minutes."]}}